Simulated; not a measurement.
{"formula": "C14H20CuN10O8", "space_group": "P-1", "property": "electric field gradients and quadrupole couplings", "method": {"name": "r²SCAN+rVV10", "program": "dft", "known_error": "In our tests on 74 crystals, none a known magnet or with a U, 83 quadrupole couplings lay typically 10% from the measured ones, but small ones can be far off, and in four salts with nearly degenerate d orbitals Fe's Mössbauer splittings were mostly 1.6 to 3 times too large."}, "notes": ["The gradients are for atoms at rest. Vzz is the tensor's principal value of largest size. A coupling is the size of eQVzz/h, for the isotope's tabulated quadrupole moment Q (Stone, IAEA, INDC(NDS)-0833, 2021). A site's number counts its element's sites in the structure's order.", "The gradients are those of the magnetic state, whose order, uneven filling of the orbitals or slight distortion can give a site a gradient or an asymmetry that the structure's symmetry forbids. Where it makes a site's atoms differ, the largest is given. An NQR line leaves out the hyperfine field of that order, which would split it.", "Our tests had no ²H, and no ¹⁴N in a molecule. Where water or a CH₃, NH₃ or NH₄ group turns, a measured coupling is an average, and can be far smaller.", "The remaining notes are on the crystal's structure and ground state.", "Without a U, the gap in r²SCAN+rVV10 of a compound with moments on an open d shell can be several times too narrow.", "r²SCAN+rVV10 can choose the wrong magnetic order, or give one to a crystal that really has none."], "caution": "Some of these results are doubtful; see the notes after them.", "structure": {"cell": {"a": 8.009, "b": 8.11, "c": 8.978, "alpha": 117.51, "beta": 102.78, "gamma": 98.33}, "sites": [["Cu", "1a", 0, 0, 0], ["C", "2i", -0.0037, 0.6638, 0.2399], ["C", "2i", 0.0725, 0.8234, 0.2305], ["C", "2i", 0.1151, 0.2857, 0.3974], ["C", "2i", 0.1659, 0.4283, 0.8949], ["C", "2i", 0.2192, 0.4767, 0.5216], ["C", "2i", 0.3162, 0.5304, 0.4337], ["C", "2i", 0.3305, 0.3608, 0.1238], ["O", "2i", 0.2603, 0.8934, 0.9322], ["O", "2i", 0.3032, 0.9393, 0.6525], ["O", "2i", 0.3992, 0.1579, 0.5915], ["O", "2i", 0.4819, 0.8001, 0.1475], ["N", "2i", 0.0376, 0.1697, 0.9007], ["N", "2i", 0.1473, 0.2249, 0.2436], ["N", "2i", 0.1824, 0.3251, 0.9767], ["N", "2i", 0.27, 0.3766, 0.2681], ["N", "2i", 0.4063, 0.0985, 0.6968], ["H", "2i", 0.0183, 0.1901, 0.4102], ["H", "2i", 0.0529, 0.6222, 0.333], ["H", "2i", 0.199, 0.933, 0.3135], ["H", "2i", 0.2212, 0.5661, 0.6559], ["H", "2i", 0.2691, 0.5587, 0.9423], ["H", "2i", 0.3005, 0.914, 0.8452], ["H", "2i", 0.3601, 0.8875, 0.0126], ["H", "2i", 0.3894, 0.2408, 0.0793], ["H", "2i", 0.4104, 0.664, 0.4723], ["H", "2i", 0.4268, 0.498, 0.1702]], "relaxed_in": "r²SCAN+rVV10", "starting_structure": "a measured one from the Crystallography Open Database"}, "values": {"sites": {"Cu": {"Vzz_1e21_V_per_m2": -13.3, "asymmetry": 0.01, "Vzz_axis": "at 88° to its shortest bond (to N)", "isotope": "63Cu", "quadrupole_coupling_size_MHz": 70.8, "highest_NQR_line_MHz": 35.4}, "C1": {"Vzz_1e21_V_per_m2": 1.58, "asymmetry": 0.42}, "C2": {"Vzz_1e21_V_per_m2": -2.75, "asymmetry": 0.66}, "C3": {"Vzz_1e21_V_per_m2": -2.55, "asymmetry": 0.72}, "C4": {"Vzz_1e21_V_per_m2": -3.03, "asymmetry": 0.13}, "C5": {"Vzz_1e21_V_per_m2": 1.42, "asymmetry": 0.44}, "C6": {"Vzz_1e21_V_per_m2": -3.04, "asymmetry": 0.18}, "C7": {"Vzz_1e21_V_per_m2": -4.01, "asymmetry": 0.8}, "O1": {"Vzz_1e21_V_per_m2": -13.8, "asymmetry": 0.83, "isotope": "17O", "quadrupole_coupling_size_MHz": 8.54, "highest_NQR_line_MHz": 2.32}, "O2": {"Vzz_1e21_V_per_m2": 21.6, "asymmetry": 0.79, "isotope": "17O", "quadrupole_coupling_size_MHz": 13.3, "highest_NQR_line_MHz": 3.65}, "O3": {"Vzz_1e21_V_per_m2": 21.0, "asymmetry": 0.97, "isotope": "17O", "quadrupole_coupling_size_MHz": 13.0, "highest_NQR_line_MHz": 3.45}, "O4": {"Vzz_1e21_V_per_m2": 22.0, "asymmetry": 0.72, "isotope": "17O", "quadrupole_coupling_size_MHz": 13.6, "highest_NQR_line_MHz": 3.78}, "N1": {"Vzz_1e21_V_per_m2": 7.79, "asymmetry": 0.3, "isotope": "14N", "quadrupole_coupling_size_MHz": 3.85, "highest_NQR_line_MHz": 3.18}, "N2": {"Vzz_1e21_V_per_m2": 7.74, "asymmetry": 0.37, "isotope": "14N", "quadrupole_coupling_size_MHz": 3.83, "highest_NQR_line_MHz": 3.22}, "N3": {"Vzz_1e21_V_per_m2": -7.61, "asymmetry": 0.57, "isotope": "14N", "quadrupole_coupling_size_MHz": 3.76, "highest_NQR_line_MHz": 3.36}, "N4": {"Vzz_1e21_V_per_m2": -7.62, "asymmetry": 0.57, "isotope": "14N", "quadrupole_coupling_size_MHz": 3.77, "highest_NQR_line_MHz": 3.36}, "N5": {"Vzz_1e21_V_per_m2": 0.38, "asymmetry": 0.37, "isotope": "14N", "quadrupole_coupling_size_MHz": 0.186, "highest_NQR_line_MHz": 0.157}, "H1": {"Vzz_1e21_V_per_m2": 2.84, "asymmetry": 0.08, "isotope": "2H", "quadrupole_coupling_size_MHz": 0.197, "highest_NQR_line_MHz": 0.151}, "H2": {"Vzz_1e21_V_per_m2": 3.0, "asymmetry": 0.05, "isotope": "2H", "quadrupole_coupling_size_MHz": 0.207, "highest_NQR_line_MHz": 0.158}, "H3": {"Vzz_1e21_V_per_m2": 2.8, "asymmetry": 0.07, "isotope": "2H", "quadrupole_coupling_size_MHz": 0.193, "highest_NQR_line_MHz": 0.148}, "H4": {"Vzz_1e21_V_per_m2": 2.95, "asymmetry": 0.07, "isotope": "2H", "quadrupole_coupling_size_MHz": 0.204, "highest_NQR_line_MHz": 0.157}, "H5": {"Vzz_1e21_V_per_m2": 2.89, "asymmetry": 0.07, "isotope": "2H", "quadrupole_coupling_size_MHz": 0.2, "highest_NQR_line_MHz": 0.153}, "H6": {"Vzz_1e21_V_per_m2": 3.52, "asymmetry": 0.11, "isotope": "2H", "quadrupole_coupling_size_MHz": 0.243, "highest_NQR_line_MHz": 0.189}, "H7": {"Vzz_1e21_V_per_m2": 3.72, "asymmetry": 0.11, "isotope": "2H", "quadrupole_coupling_size_MHz": 0.257, "highest_NQR_line_MHz": 0.2}, "H8": {"Vzz_1e21_V_per_m2": 2.63, "asymmetry": 0.07, "isotope": "2H", "quadrupole_coupling_size_MHz": 0.182, "highest_NQR_line_MHz": 0.139}, "H9": {"Vzz_1e21_V_per_m2": 2.81, "asymmetry": 0.07, "isotope": "2H", "quadrupole_coupling_size_MHz": 0.194, "highest_NQR_line_MHz": 0.149}, "H10": {"Vzz_1e21_V_per_m2": 2.54, "asymmetry": 0.07, "isotope": "2H", "quadrupole_coupling_size_MHz": 0.175, "highest_NQR_line_MHz": 0.135}}}, "ground_state": {"method": "r²SCAN+rVV10", "program": "dft", "energy_above_hull_meV_per_atom": 385, "magnetic_order": "ferromagnetic", "kind_of_order_is_decided_in_this_method": false}, "notes_on_the_results": {"notes": ["By Löwdin's projections, Cu's d orbitals hold 9.29 electrons, and dxy + dx²−y² − (dxz + dyz)/2 − dz² is −0.60, with z along the axis of Vzz. These counts move charge from anions to cations, so they compare only between sites with like neighbours, and to about 0.03 electron. A positive imbalance makes Vzz more positive, but uneven p orbitals, which aren't counted, often outweigh it.", "Where the asymmetry is near 1, Vzz's sign and axis say little.", "The remaining notes are on the crystal's structure and ground state.", "Its volume ends 8% smaller than in the measured structure from which it began. The calculation leaves out thermal and zero-point expansion.", "The magnetic order is undecided, since the lowest states are too close to rank with confidence. The spins lie 8.0 Å or more apart and hardly couple, so they would be paramagnetic at all but the lowest temperatures."]}, "run_times": {"this_property": ["r²SCAN+rVV10 single point with electric field gradients (53 atoms, 120 k-points, spin-polarised): 2.5 min on 16 vCPUs (Intel Xeon).", "r²SCAN+rVV10 single point (53 atoms, 120 k-points, spin-polarised): 3.1 min on 16 vCPUs (Intel Xeon).", "Together these used 90 vCPU-minutes."]}}